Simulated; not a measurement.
{"formula": "La4Co2Zn3", "space_group": "P2/m", "property": "magnetic moments under pressure", "method": {"name": "r²SCAN, from cells of slightly less and more volume with the shape and atoms relaxed, at 0 K", "program": "dft", "known_error": "In our tests of r²SCAN on three strongly magnetic metals, the net moment's fall with pressure was within 12% of the measured one in two of them, but three times too small in YFe₂, and in 29 crystals whose d ln m/d ln V was 1 or more, another meta-GGA found no magnetic order in half, and typically differed by a factor of two in the rest."}, "notes": ["The remaining notes are on the crystal's structure and ground state.", "r²SCAN puts the magnetic metals Cr, Fe and Co too low in energy beside many of their compounds, so one that has been made can seem unstable, most of all where that element is among its competing phases.", "r²SCAN can give a metal moments that are too large, or that the real one lacks, and can choose the wrong order."], "caution": "The crystal's structure or ground state is in some doubt; see the notes after the results.", "structure": {"cell": {"a": 7.29, "b": 3.762, "c": 7.99, "beta": 104.7}, "sites": [["La", "2m", 0.079, 0, 0.7115], ["La", "2m", 0.3821, 0, 0.2034], ["Co", "2n", 0.3466, 0.5, 0.8991], ["Zn", "1b", 0, 0.5, 0], ["Zn", "2n", 0.3201, 0.5, 0.5274]], "relaxed_in": "r²SCAN", "starting_structure": "a calculated one, made by putting other elements into a structure from the Materials Project or the Crystallography Open Database and relaxing it with the learned potential PET-OMat"}, "values": {"log_moment_slope_with_log_volume": 1.17, "hydrostatic_bulk_modulus_GPa": 48.2}, "ground_state": {"method": "r²SCAN", "program": "dft", "energy_above_hull_meV_per_atom": 60, "magnetic_order": "antiferromagnetic", "kind_of_order_is_decided_in_this_method": false}, "notes_on_the_results": {"notes": ["With 2% less and more volume (steps of 0.02 in ln V), and the shape and atoms relaxed, in the same magnetic order, the pressure changes by +1.01 and −0.92 GPa, which is a bulk modulus of 48.2 GPa. Each 1% of volume changes a by 0.44%, b by 0.30% and c by 0.26%, and the angles too.", "The integral of the spin density's size, which is 0.48 μB per atom, changes by −2.43% when squeezed and by +2.24% when stretched, so d ln m/d ln V is 1.17.", "The remaining notes are on the crystal's structure and ground state.", "The magnetic order is undecided, since the lowest states are too close to rank with confidence."]}, "run_times": {"this_property": ["r²SCAN relaxation in a fixed cell, 9 runs (18 atoms, 224 k-points, spin-polarised): from 84 s (2 steps) to 4.4 min (4 steps) on 16 vCPUs (AMD EPYC), summing to 24 min."]}}